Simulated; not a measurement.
{"formula": "BaSrZn2O2Se2", "space_group": "P3m1", "property": "point defect", "of": {"defect": "O vacancy", "site": ["O", "1c", "2/3", "1/3", 0.4456]}, "method": {"name": "r²SCAN supercell at one k-point, searched from several starting structures in PBEsol, corrected for its size, and set against HSE06's band edges", "program": "VASP 6.6.1, with our DFT code for the band edges and the permittivity, and pydefect 0.10.1 for the correction", "known_error": "Seven anion vacancies' levels were 0.6 eV from measured ones on average; formation energies were 0.5 eV off for Schottky and Frenkel pairs, nearly all in halides, and a like calculation of neutral oxygen vacancies was 0.8 eV off."}, "notes": ["The remaining notes are on the crystal's structure and ground state.", "The gap in r²SCAN is typically 20 to 30% too narrow, by our tests."], "caution": "Some of these results are doubtful; see the notes after them.", "structure": {"cell": {"a": 4.091, "c": 12.048}, "sites": [["Ba", "1a", 0, 0, 0], ["Sr", "1b", "1/3", "2/3", 0.4996], ["Zn", "1c", "2/3", "1/3", 0.2891], ["Zn", "1c", "2/3", "1/3", 0.7716], ["O", "1c", "2/3", "1/3", 0.4456], ["O", "1c", "2/3", "1/3", 0.9285], ["Se", "1a", 0, 0, 0.6974], ["Se", "1b", "1/3", "2/3", 0.2145]], "relaxed_in": "r²SCAN", "starting_structure": "a calculated one from the Open Quantum Materials Database"}, "values": {"host_band_gap_eV": 3.14, "stable_charges": [2, 1, 0], "further_charges_may_be_stable": true, "transition_levels": [{"charges": "+2/+1", "above_valence_band_eV": 1.42, "below_conduction_band_eV": 1.72}, {"charges": "+1/0", "above_valence_band_eV": 1.76, "below_conduction_band_eV": 1.38}], "formation_energy_with_fermi_level_at_valence_band_top_eV": {"+2": -1.71, "+1": -0.29, "0": 1.47}, "formation_energy_with_fermi_level_in_mid_gap_eV": 1.28, "growth_for_these_energies": {"favours_the_defect": "most", "chemical_potentials_from_elements_at_0_K_eV": {"O": -3.27}, "in_equilibrium_with": ["the phases into which the crystal would decompose, in its place", "elemental Zn", "solid ZnO from the Materials Project"]}, "opposite_growth": {"chemical_potentials_from_elements_at_0_K_eV": {"O": -1.85}, "in_equilibrium_with": ["the phases into which the crystal would decompose, in its place", "solid BaSe from the Materials Project", "solid BaSeO₃ from the Materials Project"], "adds_to_formation_energy_eV": 1.42}, "unpaired_electrons": {"+2": 0, "+1": 1, "0": 0}, "capture_of_a_carrier": {"charge_before": 2, "captures": "electron", "zero_phonon_line_eV": 1.72, "relaxation_energy_eV": 0.91, "mean_phonon_energy_meV": 16, "huang_rhys_factor": 57.2, "classical_barrier_to_nonradiative_capture_eV": 0.18, "emission_peak_if_radiative_eV": 0.81, "emission_width_at_300_K_eV": 0.52}}, "ground_state": {"method": "r²SCAN", "program": "our DFT code", "energy_above_hull_meV_per_atom": 24, "magnetic_order": "none"}, "notes_on_the_results": {"notes": ["Charges from +2 to 0 were calculated, in a supercell of 56 atoms whose images lie 10.8 Å apart. There, at one mean-value k-point, away from Γ, VASP relaxed six defect structures with PBEsol, and then, with r²SCAN, the best at each charge that the defect held. A relaxation stops, often at its first step in the second functional, once it is predicted to gain under 4 meV more in the first or 8 meV in the second, and that gain is counted. One that runs out of steps may have up to 50 meV left. The size correction (after Kumagai and Oba) uses a static permittivity of 9.0 to 11.9 by axis. Of two sites it is on the one that is lowest at a charge of +2, by 0.02 eV in PBEsol. Its other charges were started only there, and on another site its levels may differ.", "Aligned by the mean electrostatic potential, HSE06's valence-band top lies 0.39 eV below r²SCAN's, and its conduction-band bottom 0.18 eV above r²SCAN's, whose gap is 2.57 eV with the supercell's settings. Unless it is said below, a deep level stays put while those edges move, so its depth changes by that edge's shift.", "At a charge of +2, its nearest Zn (at first 1.89 Å away) moves about 0.55 Å outwards. At a charge of +1, with one unpaired electron and 39% of the atoms' spin on one Zn, its nearest Zn (at first 1.89 Å away) moves about 0.05 Å inwards. At a charge of 0, its nearest Zn (at first 1.89 Å away) moves about 0.5 Å inwards.", "These energies put the crystal 24 meV per atom above its competing phases of other formulas, which is within the functional's error, so it is taken as level with them, which narrows the chemical potentials' range or fixes them.", "At a charge of +2 the defect can capture an electron from the conduction-band bottom, which frees 1.72 eV. The atoms then move, by 5.1 amu^½ Å in mass-weighted distance, and give 0.91 eV to phonons, so the emission peaks at 0.81 eV. Of that relaxation, 0.21 eV is the correction for the cell's size, mostly for the ions' polarisation beyond it. The motion and its forces are only those within the cell. By the forces that set off that motion, the phonons' mean energy is 16 meV, and so the Huang–Rhys factor is 57. That makes the band 0.28 eV wide at half its height in the cold, and 0.52 eV at 300 K. The two states' parabolas cross 0.18 eV up, which is the classical barrier to capture without light. Any error in HSE06's gap passes into these energies. Stiff modes rule the phonons' mean energy, so the Huang–Rhys factor is a lower bound. In our tests in GaN, this method's emission peaks were 0.15 to 0.9 eV too low.", "No run was made at a negative charge, since the search stops where PBEsol shows no level of the defect's own for more electrons, so such a state isn't ruled out.", "O₂ is taken as no richer than at 1000 K and 1 bar, and all else is at 0 K. With the Fermi level less than 0.85 eV above the valence-band top its energy is below zero, so it would form until it had pushed the Fermi level back.", "HSE06 often makes so wide a gap too narrow, by a few tenths of an eV or, in the widest, by over 2 eV, so levels may lie further from one edge or both than is given, and one just inside the true gap may be missed. The edges' error also passes into the formation energies of charged states, and of those with a shallow or localised carrier."]}, "run_times": {"this_property": ["Our DFT code, r²SCAN single point (8 atoms, 72 k-points): 9 s on 4 vCPUs (AMD EPYC).", "Our DFT code, HSE06 single point (8 atoms, 72 k-points): 26 s on 16 vCPUs (AMD EPYC).", "Our DFT code, r²SCAN single point with band energies (8 atoms, 144 k-points, bands at 4 k-points): 9 s on 4 vCPUs (AMD EPYC).", "Our DFT code, r²SCAN DFPT Γ-point phonons, permittivity and Born charges with their ground state (8 atoms, 144 k-points, further k-points of its own for the field's response): 45 s on 16 vCPUs (AMD EPYC).", "pydefect, finite-size charge corrections, 9 runs: 2 to 3 s each on 4 vCPUs, summing to 19 s.", "Its runs, timed or not, include those on the perfect crystal, and any on an element, but not those behind its hull of competing phases."]}}